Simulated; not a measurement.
{"series": "decomposition of an adsorbed fragment, as the site changes (reaction: SiH₂* → SiH* + H*; crystal: Si; face: (001)-2×1; cover of the other sites: none; a guest atom: with one P atom in the nearest like top site that isn't bonded to the site)", "what_changes": "the site", "about": "These values are gathered from the members' own records, and the series may have further members that aren't given here. A pair of members is compared in the methods that have both. The methods disagree on it if two put it in opposite orders, each by more than any stated margin, and it's otherwise too close to tell if one is within that margin. Signs are counted likewise. A percentage is null where the mean size is within the margin. Agreement between methods doesn't show that they're right.", "quantities": [{"quantity": "the barrier from the lowest earlier minimum on the surface to the saddle, in eV", "methods_and_checks": ["Plane-wave PAW DFT on slabs in the DFT code, with no zero-point terms. A learned potential proposed the structures, r²SCAN+rVV10 converged them, and any other method is a single point on those. This sort of step missed our check against measurements. Against a barrier that we estimated from the measured lifetime of SiH₃ on Si(001) and an assumed prefactor, with zero-point terms added and the lowest of our mechanisms, r²SCAN+rVV10 was 0.34 eV too low (36% of its size). On the same structures the error was 0.34 eV (37%) in HSE06-D3(BJ), 0.53 eV (56%) in rev-vdW-DF2, 0.40 eV (43%) in RPBE. RPBE has no dispersion term, so can put a state that dispersion binds, as it does a large adsorbed molecule, far too high. The methods' agreement is therefore also counted without it."], "members": [{"member": "bridging neighbouring atoms of two dimers in one row (Si and Si)", "note": "Its own record lists a doubt.", "r²SCAN+rVV10": 1.04, "HSE06-D3(BJ)": 1.14, "rev-vdW-DF2": 0.88, "RPBE": 0.91}, {"member": "bridging the two atoms of one dimer (Si and Si)", "r²SCAN+rVV10": 0.81, "HSE06-D3(BJ)": 0.88, "rev-vdW-DF2": 0.7, "RPBE": 0.76}], "agreement": {"margin": 0.03, "all methods but RPBE": {"on_each_member's_sign": {"agree": 2, "disagree": 0}, "on_each_pair's_order": {"agree": 1, "disagree": 0}}, "all methods": {"on_each_member's_sign": {"agree": 2, "disagree": 0}, "on_each_pair's_order": {"agree": 1, "disagree": 0}}, "HSE06-D3(BJ) against r²SCAN+rVV10": {"on_each_member's_sign": {"agree": 2, "disagree": 0}, "on_each_pair's_order": {"agree": 1, "disagree": 0}, "mean_difference": 0.085, "mean_absolute_difference_as_percent_of_the_mean_size": 9.2, "mean_absolute_difference_in_changes_between_members_as_percent_of_their_mean_size": 13.0}, "rev-vdW-DF2 against r²SCAN+rVV10": {"on_each_member's_sign": {"agree": 2, "disagree": 0}, "on_each_pair's_order": {"agree": 1, "disagree": 0}, "mean_difference": -0.135, "mean_absolute_difference_as_percent_of_the_mean_size": 14.6, "mean_absolute_difference_in_changes_between_members_as_percent_of_their_mean_size": 21.7}, "RPBE against r²SCAN+rVV10": {"on_each_member's_sign": {"agree": 2, "disagree": 0}, "on_each_pair's_order": {"agree": 1, "disagree": 0}, "mean_difference": -0.09, "mean_absolute_difference_as_percent_of_the_mean_size": 9.7, "mean_absolute_difference_in_changes_between_members_as_percent_of_their_mean_size": 34.8}}}, {"quantity": "the largest rise on the whole way from the reactants to the products, any desorption included, in eV", "methods_and_checks": ["Plane-wave PAW DFT on slabs in the DFT code, with no zero-point terms. A learned potential proposed the structures, r²SCAN+rVV10 converged them, and any other method is a single point on those. This sort of step missed our check against measurements. Against a barrier that we estimated from the measured lifetime of SiH₃ on Si(001) and an assumed prefactor, with zero-point terms added and the lowest of our mechanisms, r²SCAN+rVV10 was 0.34 eV too low (36% of its size). On the same structures the error was 0.34 eV (37%) in HSE06-D3(BJ), 0.53 eV (56%) in rev-vdW-DF2, 0.40 eV (43%) in RPBE. RPBE has no dispersion term, so can put a state that dispersion binds, as it does a large adsorbed molecule, far too high. The methods' agreement is therefore also counted without it."], "members": [{"member": "bridging neighbouring atoms of two dimers in one row (Si and Si)", "note": "Its own record lists a doubt.", "r²SCAN+rVV10": 1.04, "HSE06-D3(BJ)": 1.14, "rev-vdW-DF2": 0.88, "RPBE": 0.91}, {"member": "bridging the two atoms of one dimer (Si and Si)", "r²SCAN+rVV10": 0.81, "HSE06-D3(BJ)": 0.88, "rev-vdW-DF2": 0.7, "RPBE": 0.76}], "agreement": {"margin": 0.03, "all methods but RPBE": {"on_each_member's_sign": {"agree": 2, "disagree": 0}, "on_each_pair's_order": {"agree": 1, "disagree": 0}}, "all methods": {"on_each_member's_sign": {"agree": 2, "disagree": 0}, "on_each_pair's_order": {"agree": 1, "disagree": 0}}, "HSE06-D3(BJ) against r²SCAN+rVV10": {"on_each_member's_sign": {"agree": 2, "disagree": 0}, "on_each_pair's_order": {"agree": 1, "disagree": 0}, "mean_difference": 0.085, "mean_absolute_difference_as_percent_of_the_mean_size": 9.2, "mean_absolute_difference_in_changes_between_members_as_percent_of_their_mean_size": 13.0}, "rev-vdW-DF2 against r²SCAN+rVV10": {"on_each_member's_sign": {"agree": 2, "disagree": 0}, "on_each_pair's_order": {"agree": 1, "disagree": 0}, "mean_difference": -0.135, "mean_absolute_difference_as_percent_of_the_mean_size": 14.6, "mean_absolute_difference_in_changes_between_members_as_percent_of_their_mean_size": 21.7}, "RPBE against r²SCAN+rVV10": {"on_each_member's_sign": {"agree": 2, "disagree": 0}, "on_each_pair's_order": {"agree": 1, "disagree": 0}, "mean_difference": -0.09, "mean_absolute_difference_as_percent_of_the_mean_size": 9.7, "mean_absolute_difference_in_changes_between_members_as_percent_of_their_mean_size": 34.8}}}, {"quantity": "the reaction energy, in eV", "methods_and_checks": ["Plane-wave PAW DFT on slabs in the DFT code, with no zero-point terms. A learned potential proposed the structures, r²SCAN+rVV10 converged them, and any other method is a single point on those. This sort of step missed our check against measurements. Against a barrier that we estimated from the measured lifetime of SiH₃ on Si(001) and an assumed prefactor, with zero-point terms added and the lowest of our mechanisms, r²SCAN+rVV10 was 0.34 eV too low (36% of its size). On the same structures the error was 0.34 eV (37%) in HSE06-D3(BJ), 0.53 eV (56%) in rev-vdW-DF2, 0.40 eV (43%) in RPBE. RPBE has no dispersion term, so can put a state that dispersion binds, as it does a large adsorbed molecule, far too high. The methods' agreement is therefore also counted without it."], "members": [{"member": "bridging neighbouring atoms of two dimers in one row (Si and Si)", "note": "Its own record lists a doubt.", "r²SCAN+rVV10": -0.36, "HSE06-D3(BJ)": -0.34, "rev-vdW-DF2": -0.51, "RPBE": -0.42}, {"member": "bridging the two atoms of one dimer (Si and Si)", "r²SCAN+rVV10": -0.08, "HSE06-D3(BJ)": -0.06, "rev-vdW-DF2": -0.16, "RPBE": -0.11}], "agreement": {"margin": 0.03, "all methods but RPBE": {"on_each_member's_sign": {"agree": 2, "disagree": 0}, "on_each_pair's_order": {"agree": 1, "disagree": 0}}, "all methods": {"on_each_member's_sign": {"agree": 2, "disagree": 0}, "on_each_pair's_order": {"agree": 1, "disagree": 0}}, "HSE06-D3(BJ) against r²SCAN+rVV10": {"on_each_member's_sign": {"agree": 2, "disagree": 0}, "on_each_pair's_order": {"agree": 1, "disagree": 0}, "mean_difference": 0.02, "mean_absolute_difference_as_percent_of_the_mean_size": 9.1, "mean_absolute_difference_in_changes_between_members_as_percent_of_their_mean_size": 0.0}, "rev-vdW-DF2 against r²SCAN+rVV10": {"on_each_member's_sign": {"agree": 2, "disagree": 0}, "on_each_pair's_order": {"agree": 1, "disagree": 0}, "mean_difference": -0.115, "mean_absolute_difference_as_percent_of_the_mean_size": 52.3, "mean_absolute_difference_in_changes_between_members_as_percent_of_their_mean_size": 25.0}, "RPBE against r²SCAN+rVV10": {"on_each_member's_sign": {"agree": 2, "disagree": 0}, "on_each_pair's_order": {"agree": 1, "disagree": 0}, "mean_difference": -0.045, "mean_absolute_difference_as_percent_of_the_mean_size": 20.5, "mean_absolute_difference_in_changes_between_members_as_percent_of_their_mean_size": 10.7}}}]}